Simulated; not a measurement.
{"formula": "P", "space_group": "Pm", "property": "effective masses", "method": {"name": "r²SCAN+rVV10 without spin–orbit coupling or phonons, as the bare bands' conductivity masses, averaged over each edge's carriers at 300 K", "program": "The DFT code and BoltzTraP2 26.3.1", "known_error": "In our tests against HSE06 with spin–orbit coupling, r²SCAN's mean masses were 8% off for the electrons of 12 semiconductors and 13% off for the holes of nine, which were mostly too light."}, "notes": ["A carrier's mass is the harmonic mean over directions.", "The distance to the next band is the least at one k-point, among the states within 0.1 eV of the edge.", "Coordinates of k are in the reciprocal axes of the conventional cell.", "The remaining notes are on the crystal's structure and ground state.", "The gap in r²SCAN+rVV10 is typically 20 to 30% too narrow, by our tests."], "structure": {"cell": {"a": 5.585, "b": 7.289, "c": 6.255, "beta": 104.17}, "sites": [["P", "1a", 0, 0, 0], ["P", "1a", 0.3861, 0, 0.208], ["P", "2c", 0.0705, 0.2347, 0.7938], ["P", "2c", 0.4468, 0.1546, 0.7661], ["P", "2c", 0.4698, 0.2365, 0.4317], ["P", "2c", 0.8625, 0.1571, 0.4599]], "relaxed_in": "r²SCAN+rVV10", "starting_structure": "a calculated one from the Alexandria database"}, "values": {"electron_mass_mₑ": 0.69, "electron_masses_by_direction_mₑ": {"at 20° from [101]": 0.28, "at 13° from [10−1]": 1.7, "along b": 5.8}, "electron_mass_within_layers_mₑ": 0.48, "electron_density_of_states_mass_mₑ": 2.5, "effective_density_of_conduction_states_at_300_K_per_cm3": 9.8e+19, "conduction_bottom_at": "near k = (0.42, 0.04, −0.38)", "distance_to_the_next_conduction_band_eV": 0.04, "hole_mass_mₑ": 0.7, "hole_masses_by_direction_mₑ": {"normal to the ab plane": 0.28, "along b": 2.1, "along a": 3.8}, "hole_mass_within_layers_mₑ": 0.52, "hole_density_of_states_mass_mₑ": 1.5, "effective_density_of_valence_states_at_300_K_per_cm3": 4.7e+19, "valence_top_at": "zone-boundary point k = (0, 0.5, 0)", "distance_to_the_next_valence_band_eV": 0.75}, "measured": ["Measured on P (black phosphorus, Cmce): electron mass 0.103 m_e (single crystal, cyclotron mass, field perpendicular to bc plane, 1.3-3.2 meV, cyclotron resonance).", "Measured on P (black phosphorus, Cmce): electron mass 0.362 m_e (single crystal, cyclotron mass, field perpendicular to ab plane, 1.3-3.2 meV, cyclotron resonance).", "Measured on P (black phosphorus, Cmce): electron mass 0.33 m_e (single crystal, cyclotron mass, field perpendicular to ac plane, 10.4 meV, cyclotron resonance).", "Measured on P (black phosphorus, Cmce): electron mass 0.12 m_e (single crystal, cyclotron mass, field perpendicular to bc plane, 10.4 meV, cyclotron resonance).", "Measured on P (black, Cmce): hole mass 0.26 m_e.", "Measured on P (black phosphorus, Cmce): hole mass 0.238 m_e (single crystal, cyclotron mass, field perpendicular to ac plane, 10.4 meV, cyclotron resonance).", "Measured on P (black phosphorus, Cmce): hole mass 0.146 m_e (single crystal, cyclotron mass, field perpendicular to bc plane, 1.3-3.2 meV, cyclotron resonance).", "Measured on P (black, Cmce): hole mass 0.17 m_e (principal component 1).", "Measured on P (black phosphorus, Cmce): hole mass 0.166 m_e (single crystal, cyclotron mass, field perpendicular to bc plane, 10.4 meV, cyclotron resonance)."], "ground_state": {"method": "r²SCAN+rVV10", "program": "dft", "energy_above_hull_meV_per_atom": 98, "magnetic_order": "none"}, "notes_on_the_results": {"notes": ["The remaining notes are on the crystal's structure and ground state.", "The crystal lies 98 meV per atom above another structure of this formula, in space group P2/c."]}, "run_times": {"this_property": ["r²SCAN+rVV10 single point with band energies, 6 runs (10 atoms, 40 k-points): from 7 s (bands at 85 k-points) to 13 s (bands at 320 k-points) on 16 vCPUs (AMD EPYC), summing to 61 s.", "r²SCAN+rVV10 single point with band energies (10 atoms, 40 k-points, bands at 1 k-point): 10 s on 4 vCPUs (AMD EPYC).", "BoltzTraP2, band interpolation and Boltzmann transport (10 atoms, 4 bands, 668 irreducible k-points): 29 s on 4 vCPUs (AMD EPYC).", "Together these used 19 vCPU-minutes."]}}